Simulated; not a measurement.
{"formula": "Ba2BeZrS5", "space_group": "Cmc2_1", "property": "orbital make-up of the electronic states", "method": {"name": "r²SCAN+rVV10, with Löwdin's projections of the states", "program": "our DFT code", "known_error": "In our tests on 61 crystals, our DFT code and VASP agreed within 0.05 eV on a centre and 1 point on a share nine times in ten, but another choice of orbitals often changes a share by 10 to 60% of itself, and typically moves a centre by 0.1 eV, or by 0.3 for an early metal's d and 0.7 for a metal's p."}, "notes": ["Our DFT code projects the states on free atoms' orbitals, made orthogonal by Löwdin's method, and our own script averages over energy, so counts and shares are approximate.", "A shell's centre is the mean energy of the middle 80% of its filled states, over all its element's atoms, and its marks are the means around their 10% and 90% points. Its count includes its share of the bonds, so a formally empty shell has one too.", "Energies are from the valence-band top, and states are counted down to −17 eV. A shell may have gaps between its marks, so its centre is a mean and needn't be a level. Weight in a distant band can pull a mark far out, and the centre too.", "The shares of the highest filled and the lowest empty state are means over any states that are degenerate with them. Those within 0.3 eV can differ, since a flatter band nearby can outweigh that state.", "The rest of the states lies in shells that aren't named, such as most elements' outer s, or in no orbital, as between the atoms. Most metals' empty p shells aren't projected on, so their neighbours' counts and shares take in part of that weight.", "The empty d shell of Ba is projected on for the shares, and not for the counts.", "The d shell of Ba is wide enough to take in part of the neighbours' states, so its weight in the filled states can be too high.", "These states are calculated without spin–orbit coupling, which would split Ba 5p.", "The remaining notes are on the crystal's structure and ground state.", "The gap in r²SCAN+rVV10 is typically 20 to 30% too narrow, by our tests."], "values": {"filled_shells": {"Ba 5p": {"electrons_per_atom": 6.0, "centre_eV": -11.77, "lower_mark_eV": -12.8, "upper_mark_eV": -10.4}, "Zr 4d": {"electrons_per_atom": 2.5, "centre_eV": null, "lower_mark_eV": null, "upper_mark_eV": -1.5}, "S 3p": {"electrons_per_atom": 5.0, "centre_eV": -1.89, "lower_mark_eV": -3.7, "upper_mark_eV": -0.5}}, "shares_within_0.3_eV_of_the_valence_band_top_percent": {"S 3p": 91, "Ba 5d": 5, "Zr 4d": 1, "the rest": 3}, "shares_within_0.3_eV_of_the_conduction_band_bottom_percent": {"Zr 4d": 67, "Ba 5d": 13, "S 3p": 11, "the rest": 10}, "shares_of_the_highest_filled_state_percent": {"S 3p": 93, "Ba 5d": 4, "the rest": 3}, "shares_of_the_lowest_empty_state_percent": {"Zr 4d": 63, "Ba 5d": 21, "S 3p": 7, "the rest": 10}}, "structure": {"cell": {"a": 3.919, "b": 17.315, "c": 12.8}, "sites": [["Ba", "4a", 0, 0.1182, 0], ["Ba", "4a", 0, 0.1241, 0.3584], ["Be", "4a", 0, 0.4386, 0.2675], ["Zr", "4a", 0, 0.1939, 0.6668], ["S", "4a", 0, 0.0458, 0.6806], ["S", "4a", 0, 0.3035, 0.0345], ["S", "4a", 0, 0.3138, 0.3061], ["S", "4a", 0, 0.3373, 0.6783], ["S", "4a", 0, 0.4966, 0.4058]], "relaxed_in": "r²SCAN+rVV10", "starting_structure": "a calculated one from the Alexandria database"}, "ground_state": {"method": "r²SCAN+rVV10", "program": "our DFT code", "energy_above_hull_meV_per_atom": 56, "magnetic_order": "none"}, "notes_on_the_results": {"notes": ["Part of Zr 4d lies far down, among the s bands, which pull its lower mark down to −9.9 eV, and can pull its centre too, which comes out at −3.27 eV, so neither is given as a value.", "The highest energy at which Ba 5p holds most of the states is −11.16 eV, with no empty range between that and the next filled states."]}, "run_times": {"this_property": ["Our DFT code, r²SCAN+rVV10 single point with density of states, 2 runs (18 atoms, 147 k-points, 1,125-point k-mesh for the density of states): 2.0 to 2.7 min each on 16 vCPUs (Intel Xeon).", "Of these, the runs added for the analysis of the shells (methods run: r²SCAN+rVV10) used 33 vCPU-minutes.", "Of these, the runs added for the analysis of the band edges (methods run: r²SCAN+rVV10) used 43 vCPU-minutes.", "A calculation may also rest on runs that weren't added for it."]}}